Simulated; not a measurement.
{"molecule": "Pd(OAc)", "what": "The cross section and rate for the ionisation of (acetato)palladium by electrons, with its polarisability, in the gas", "formula": "C2H3O2Pd", "ligands": {"OAc": "acetato"}, "about": "Each species is calculated as one molecule in vacuum, in its lowest form found. Molecules are chosen to fill series, and some have never been made.", "series": ["The ions of M(OAc), in the gas", "The ions of PdX, in the gas"], "method": {"structure": "The lowest form found of the neutral, a doublet, from starts that the learned potential OrbMol-v2 proposed. It was relaxed in ωB97X-D3(BJ), in PySCF.", "cross_section": "The binary-encounter-Bethe (BEB) model of Kim and Rudd (Phys. Rev. A 50, 3954), a formula with no fitted constant, on the binding and kinetic energies of Hartree–Fock orbitals from PySCF 2.15.1. Those are in def2-TZVP. The level with the largest share (67%) of the orbital that ωB97X-D3(BJ)'s ion lacks is moved to ωB97M-V's vertical ionisation energy, as is any that lies above that, and the others keep Hartree–Fock's energies, which are often too deep. The rates depend strongly on those levels, so they're rougher than the peak. It's the total over all the ions that a collision gives, but leaves out excitation followed by autoionisation. Orbitals of like energies are listed together. Atoms beyond Ne have that basis uncontracted, and SBKJC core potentials, after Huo and Kim (Chem. Phys. Lett. 319, 576). Ionisation from those cores is left out.", "on_G₀W₀'s_levels": "The same sum, on ωB97X-D3(BJ)'s orbitals in that basis, with their binding energies from PySCF's G₀W₀ (density-fitted, by analytic continuation), and with no level moved. Each estimates a band of the photoelectron spectrum, without spin–orbit coupling, though beyond about 20 eV a real band often breaks up into satellites. Levels that DFT puts deeper than 40 eV only keep DFT's energies, and are marked so. A level's make-up is Löwdin's, in the free atoms' orbitals. Each spin has levels of its own, which only roughly stand for the ion's multiplets.", "dipole_and_polarisability": "ωB97M-V without its VV10 term, in PySCF, with all electrons in x2c-TZVPPall and diffuse functions. The polarisability is the electronic part alone, from the dipole in small static fields."}, "checks_against_measurements": ["On 1 measured peak cross section of a transition metal's compound, BEB on Hartree–Fock's levels is off by 0.30 Å² (2.0%), but that is too few to judge. BEB on G₀W₀'s levels is off by 9.7%.", "The rates, and the cross sections away from the peak, aren't checked.", "On 23 measured first photoelectron bands of transition metals' compounds (mostly closed shells), G₀W₀ is off by a mean of 0.25 eV (2.6%) and at most 0.7 eV, which passes the limit of 5% that was set beforehand. Their deeper levels aren't checked.", "On 16 measured polarisabilities (of hydrides, halides, three metallocenes and OsO4), ωB97M-V is off by a mean of 0.31 Å³ (3.6%), which passes the limit of 6% that was set beforehand, as do its trends. It had no case like this one, so this counts as unchecked."], "doubts": ["Some of these results are doubtful; see the notes after them."], "vertical_ionisation_energy_eV": {"ωB97M-V": 9.15, "PBE0-D3(BJ)": 8.98, "r²SCAN-D4": 8.74, "B2GP-PLYP-D3(BJ)": 9.16, "CCSD(T)": 9.03}, "Hartree–Fock_orbitals_[binding_eV,kinetic_eV,electrons]": [[10.8, 73.2, 2, "moved to the ionisation energy"], [10.9, 70.1, 1], [11.3, 67.8, 2], [11.7, 64.4, 1], [11.7, 81.5, 1], [12.4, 73.0, 2], [12.5, 80.5, 1], [13.1, 79.6, 3], [13.3, 71.7, 1], [14.4, 39.6, 2], [14.5, 71.7, 1], [14.8, 35.6, 1], [15.0, 40.2, 1], [16.6, 36.7, 2], [17.3, 51.0, 2], [17.7, 50.2, 1], [17.8, 57.5, 1], [19.8, 58.6, 2], [26.8, 38.5, 2], [34.8, 76.8, 2], [38.1, 67.3, 2], [67.8, 70.4, 3], [69.2, 70.2, 1], [70.8, 70.4, 2], [108.3, 44.6, 2], [306.9, 436.0, 4], [558.2, 794.4, 4]], "BEB_cross_section_Å²": {"10 eV": 0.0773, "12 eV": 0.356, "15 eV": 1.43, "20 eV": 3.91, "30 eV": 7.78, "50 eV": 11.3, "70 eV": 12.4, "100 eV": 12.6, "200 eV": 10.7, "500 eV": 6.67, "1000 eV": 4.14}, "its_peak": {"eV": 89, "Å²": 12.6}, "BEB_rate_coefficient_for_Maxwellian_electrons_m³_per_s": {"kT = 2 eV": {"value": 2.4e-16, "with_the_methods'_highest_and_lowest_ionisation_energies": [2.4e-16, 2.8e-16]}, "kT = 3 eV": {"value": 2.1e-15, "with_the_methods'_highest_and_lowest_ionisation_energies": [2e-15, 2.2e-15]}, "kT = 5 eV": {"value": 1.4e-14, "with_the_methods'_highest_and_lowest_ionisation_energies": [1.4e-14, 1.5e-14]}, "kT = 10 eV": {"value": 7.8e-14, "with_the_methods'_highest_and_lowest_ionisation_energies": [7.8e-14, 8e-14]}}, "on_G₀W₀'s_levels": {"G₀W₀_levels_[binding_eV,kinetic_eV,electrons,make-up]": [[9.2, 73.2, 1, "72% Pd 4d"], [9.2, 80.9, 1, "59% O 2p, 37% Pd 4d"], [9.6, 77.8, 2, "70% Pd 4d, 25% O 2p"], [9.8, 81.6, 1, "94% Pd 4d"], [10.0, 79.3, 1, "60% Pd 4d, 40% O 2p"], [10.2, 81.9, 2, "93% Pd 4d"], [10.5, 67.1, 1, "81% O 2p"], [10.6, 82.9, 1, "95% Pd 4d"], [10.9, 66.0, 1, "69% O 2p, 31% Pd 4d"], [11.3, 65.5, 2, "52% O 2p, 34% Pd 4d"], [11.7, 62.7, 1, "44% O 2p, 26% Pd 4d"], [12.1, 75.6, 1, "48% Pd 4d, 47% O 2p"], [13.6, 38.7, 2, "41% C 2p, 28% O 2p"], [14.2, 37.2, 2, "46% C 2p, 30% H 1s"], [15.6, 36.6, 2, "51% C 2p, 32% O 2p"], [15.8, 52.0, 3, "48% O 2p, 28% C 2p"], [16.0, 55.0, 1, "53% O 2p"], [17.8, 57.3, 2, "34% O 2p"], [23.8, 39.4, 2, "48% C 2s, 25% H 1s"], [29.6, 78.4, 2, "67% O 2s, 29% C 2p"], [32.6, 67.9, 2, "54% O 2s, 26% C 2s"], [59.6, 70.7, 4, "100% Pd 4p", "DFT's"], [60.9, 70.8, 2, "100% Pd 4p", "DFT's"], [95.3, 45.3, 2, "100% Pd 4s", "DFT's"], [281.0, 435.5, 4, "99% C 1s", "DFT's"], [522.4, 793.8, 4, "100% O 1s", "DFT's"]], "BEB_cross_section_Å²": {"10 eV": 0.106, "12 eV": 0.893, "15 eV": 2.56, "20 eV": 5.68, "30 eV": 10.0, "50 eV": 13.8, "70 eV": 14.9, "100 eV": 14.9, "200 eV": 12.5, "500 eV": 7.69, "1000 eV": 4.75}, "its_peak": {"eV": 84, "Å²": 15.1}, "BEB_rate_coefficient_for_Maxwellian_electrons_m³_per_s": {"kT = 2 eV": 4.5e-16, "kT = 3 eV": 3.4e-15, "kT = 5 eV": 2.1e-14, "kT = 10 eV": 1e-13}, "agreement": "Its first level, at 9.16 eV, is within 1% of ωB97M-V's vertical ionisation energy. Its peak is 19% above that on Hartree–Fock's levels, and its rate at kT = 3 eV is 68% above theirs."}, "in_ωB97M-V": {"dipole_moment_D": 1.91, "mean_polarisability_Å³": 8.45}, "atoms_in_ωB97X-D3(BJ)_Å": "Pd 0.000 0.000 0.000; O 1.367 1.671 -0.199; C 0.570 2.207 -1.025; C 0.928 3.518 -1.669; O -0.519 1.633 -1.327; H 1.603 4.083 -1.027; H 0.026 4.089 -1.886; H 1.438 3.309 -2.613", "notes_on_the_results": {"doubts": ["In ωB97M-V, Pd(OAc)⁺ at the neutral's structure is a mixture of spins (⟨S²⟩ is 0.57, against 0.00 for a pure singlet), and no energy is corrected for that.", "The run of Pd(OAc)⁺ at the neutral's structure with spin–orbit coupling didn't converge in its own spin, so its values lack that shift."]}, "run_times": ["ωB97X-D3(BJ) relaxations of a neutral species, with its vibrations, and its single points in four functionals and with spin–orbit coupling, and its ions at that structure, its Hartree–Fock orbitals and its dipole in small fields, in PySCF (8 atoms): 1,604 s on 4 vCPUs (AMD EPYC).", "ωB97X-D3(BJ) single points of a neutral and its cation, with the neutral's Hartree–Fock orbitals and G0W0 levels, in PySCF (8 atoms): 119 s on 4 vCPUs (AMD EPYC)."]}